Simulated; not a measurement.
{"formula": "ZrTiIr2", "space_group": "P4/mmm", "property": "plasma frequency and Fermi velocity", "method": {"name": "r²SCAN", "program": "The DFT code and BoltzTraP2 26.3.1", "known_error": "In our tests on 28 metals, its plasma frequencies missed the measured ones by 13% in the median and were mostly too high, most of all in the magnets Fe and FeSn, at 1.7 and 2.6 times the measured."}, "notes": ["BoltzTraP2 interpolated the bands from 4807 irreducible k-points. The sums over the Fermi surface are at 300 K, without spin–orbit coupling. The plasma frequency is Drude's, unscreened. All electrons are taken to have one mean free path λ, which isn't calculated. Correlations that make electrons heavier are left out.", "These are the figures of the magnetic order that is given, and can change much with that order."], "caution": "The crystal's structure or ground state is in some doubt; see the notes after the results.", "structure": {"cell": {"a": 3.006, "c": 7.167}, "sites": [["Zr", "1a", 0, 0, 0], ["Ti", "1b", 0, 0, 0.5], ["Ir", "2h", 0.5, 0.5, 0.2821]], "relaxed_in": "r²SCAN", "starting_structure": "a calculated one from the Alexandria database"}, "values": {"plasma_frequency_eV": 4.93, "rms_fermi_velocity_1e5_m_per_s": 4.83, "resistivity_times_mean_free_path_1e-16_ohm_m2": 10.9, "lowest_plasma_frequency_eV": 4.88, "highest_plasma_frequency_eV": 5.01, "resistivity_times_mean_free_path_along_best_axis_1e-16_ohm_m2": 9.59, "resistivity_times_mean_free_path_along_worst_axis_1e-16_ohm_m2": 11.7, "spin_polarisation_of_current_percent": 4}, "ground_state": {"method": "r²SCAN", "program": "dft", "energy_above_hull_meV_per_atom": 50, "magnetic_order": "ferromagnetic", "kind_of_order_is_decided_in_this_method": false}, "notes_on_the_results": {"notes": ["The plasma frequency is 4.88 eV in the ab plane and 5.01 along c, with a root mean square of 4.93.", "The resistivity times λ is 11.7 × 10⁻¹⁶ Ω m² in the ab plane and 9.59 along c, with a harmonic mean of 10.9.", "The mean plasma frequency is 3.56 eV for the majority spin and 3.41 eV for the minority spin, which add in squares. In these sums the two spins have 0.36 and 0.29 states per eV and atom, with root-mean-square velocities of 4.69 and 4.99 × 10⁵ m/s. With one relaxation time, the current's spin polarisation is 4%, in favour of the majority spin.", "The remaining notes are on the crystal's structure and ground state.", "The crystal lies 50 meV per atom above another structure of this formula, one built by analogy with a form of HfZrIr₂, in space group Cmcm.", "The magnetic order is undecided, since the lowest states are too close to rank with confidence. DFT often gives a metal weak moments that the real one lacks, so this one's may not be real."]}, "run_times": {"this_property": ["r²SCAN single point with band energies, 13 runs (4 atoms, 3,468 k-points, spin-polarised): from 9 s (bands at 126 k-points) to 29 s (bands at 943 k-points) on 16 vCPUs, summing to 5.1 min.", "BoltzTraP2, band interpolation and Boltzmann transport, 4 runs (4 atoms, 10 bands): from 14 s (126 irreducible k-points) to 38 s (1,887 irreducible k-points) on 4 vCPUs (AMD EPYC), summing to 96 s.", "BoltzTraP2, band interpolation and Boltzmann transport (4 atoms, 10 bands, 4,807 irreducible k-points): 2.4 min on 32 vCPUs (Intel Xeon).", "Together these used 2.7 vCPU-hours."]}}